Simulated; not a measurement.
{"formula": "RbNa2BO3", "space_group": "Pmmn", "property": "point defect", "of": {"defect": "F on O's site", "site": ["O", "2b", 0.25, 0.75, 0.9639]}, "method": {"name": "HSE06 supercell at one k-point, with the atoms held where r²SCAN left them after a search in PBEsol, and corrected for its size", "program": "VASP 6.6.1, with our DFT code for the band gap and the permittivities, and pydefect 0.10.1 for the correction"}, "notes": ["Charges from +1 to −1 were calculated, in a supercell of 56 atoms whose images lie 10.0 Å apart. There, at one mean-value k-point, away from Γ, VASP relaxed eleven defect structures with PBEsol, and then, with r²SCAN, the best at each charge that the defect held. A relaxation stops, often at its first step in the second functional, once it is predicted to gain under 4 meV more in the first or 8 meV in the second, and that gain is counted. One that runs out of steps may have up to 50 meV left. The size correction (after Kumagai and Oba) uses a static permittivity of 6.0 to 7.1 by axis. Of two sites it is on the one that is lowest at a charge of +1, by 0.03 eV in PBEsol. Its other charges were started only there, and on another site its levels may differ.", "Only the nearest neighbours are listed, so longer bonds may be left out.", "The remaining notes are on the crystal's structure and ground state.", "The gap in r²SCAN is typically 20 to 30% too narrow, by our tests."], "caution": "Some of these results are doubtful; see the notes after them.", "values": {"host_band_gap_eV": 4.85, "stable_charges": [1, 0, -1], "transition_levels": [{"charges": "+1/0", "above_valence_band_eV": 4.21, "below_conduction_band_eV": 0.64}, {"charges": "0/-1", "above_valence_band_eV": 4.52, "below_conduction_band_eV": 0.33}]}, "structure": {"origin_choice": 2, "cell": {"a": 5.668, "b": 6.084, "c": 5.526}, "sites": [["Rb", "2a", 0.25, 0.25, 0.1104], ["Na", "4e", 0.25, 0.5187, 0.6343], ["B", "2b", 0.25, 0.75, 0.2133], ["O", "2b", 0.25, 0.75, 0.9639], ["O", "4f", 0.5398, 0.25, 0.655]], "relaxed_in": "r²SCAN", "starting_structure": "a measured one from the Crystallography Open Database"}, "ground_state": {"method": "r²SCAN", "program": "our DFT code", "energy_above_hull_meV_per_atom": 0, "magnetic_order": "none"}, "notes_on_the_results": {"notes": ["VASP then ran HSE06 on three of the defect's structures and on the perfect cell, with the atoms held. Those are the states that were stable in r²SCAN or might become so, and the hybrid hasn't tested any other charge. The valence-band top is the perfect cell's highest level, moved by r²SCAN's step from its k-point to the true top, and the gap of 4.9 eV is HSE06's by our DFT code.", "As the Fermi level rises through the gap, the defect's charge goes from +1 to 0, then −1. (+1/0) lies 4.21 eV above the valence-band top and 0.64 eV below the conduction-band bottom. (0/−1) lies 4.52 eV above the valence-band top and 0.33 eV below the conduction-band bottom.", "Counting from the valence-band top, the study from r²SCAN's energies, in the same gap, has (+1/0) at 4.00 eV; (0/−1) at 4.56 eV.", "At a charge of +1, it has 1 B at 1.50 Å, where O had 1 B at 1.38 Å. At a charge of 0, with one unpaired electron and 44% of the atoms' spin on one B, it has 2 Na at 2.12 to 2.21 Å, 1 B at 2.26 Å and 3 Rb at 2.80 to 2.89 Å, where O had 1 B at 1.38 Å, 2 Na at 2.30 Å and 2 Rb at 2.86 Å, and lies 0.4 Å off the site. At a charge of −1, it has 2 Na at 2.04 to 2.16 Å, 1 B at 2.61 Å and 3 Rb at 2.74 Å, where O had 1 B at 1.38 Å, 1 Na at 2.30 Å and 2 Rb at 2.86 Å, and lies 0.7 Å off the site.", "HSE06 often makes so wide a gap too narrow, by a few tenths of an eV or, in the widest, by over 2 eV, so levels may lie further from one edge or both than is given, and one just inside the true gap may be missed."], "on_the_method": {"known_error": "Twenty donors' levels were 0.13 eV from measured ones on average, but the eight deeper than 0.1 eV were 0.3 off and the worst 1.2."}}, "run_times": {"this_property": ["Our DFT code, r²SCAN single point (14 atoms, 54 k-points): 8 s on 4 vCPUs (AMD EPYC).", "Our DFT code, HSE06 single point (14 atoms, 36 k-points): 22 s on 16 vCPUs (AMD EPYC).", "Our DFT code, r²SCAN single point with band energies (14 atoms, 108 k-points, bands at 4 k-points): 9 s on 4 vCPUs (AMD EPYC).", "Our DFT code, r²SCAN DFPT Γ-point phonons, permittivity and Born charges with their ground state (14 atoms, 54 k-points, further k-points of its own for the field's response): 25 s on 16 vCPUs (AMD EPYC).", "pydefect, finite-size charge corrections, 12 runs: 2 to 3 s each on 4 vCPUs (AMD EPYC), summing to 29 s.", "Its runs, timed or not, include those on the perfect crystal, and the semilocal search for the defect's structures."]}}